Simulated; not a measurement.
{"formula": "La2W2O9", "space_group": "P-1", "property": "pair of antisites", "of": {"defect": "La and W on each other's sites", "charge": 0}, "method": {"name": "r²SCAN supercell, relaxed in a fixed cell", "program": "dft", "known_error": "It wasn't checked against measurement; in seven tests a larger cell changed it by up to 0.34 eV, and may change it by more where the two atoms aren't neighbours or leave their sites."}, "notes": ["Two nearby atoms of unlike elements, from among La and W, were exchanged in a supercell of 104 atoms that repeats every 10.8 Å, and all atoms were relaxed in the fixed cell.", "Only the neutral defect was calculated, though in a crystal with a gap a charged one may cost less.", "An element's sites are numbered in the order in which the structure lists them.", "The values leave out spin–orbit coupling.", "The remaining notes are on the crystal's structure and ground state.", "In a wide-gap oxide of Ti, V, Nb, Ta, Mo or W, the gap in r²SCAN is typically 0 to 15% below the measured edge of absorption, by our tests."], "structure": {"cell": {"a": 7.048, "b": 7.292, "c": 7.304, "alpha": 70.42, "beta": 83.41, "gamma": 84.98}, "sites": [["La", "2i", 0.124, 0.4123, 0.2708], ["La", "2i", 0.3427, 0.8486, 0.742], ["W", "2i", 0.2219, 0.9385, 0.2711], ["W", "2i", 0.3435, 0.3543, 0.7971], ["O", "2i", 0.0091, 0.0955, 0.2288], ["O", "2i", 0.1581, 0.7459, 0.4909], ["O", "2i", 0.1545, 0.354, 0.65], ["O", "2i", 0.1818, 0.5282, 0.9038], ["O", "2i", 0.2275, 0.8181, 0.0887], ["O", "2i", 0.3127, 0.0899, 0.4166], ["O", "2i", 0.3564, 0.1973, 0.0544], ["O", "2i", 0.4786, 0.4649, 0.292], ["O", "2i", 0.4873, 0.1542, 0.7233]], "relaxed_in": "r²SCAN", "starting_structure": "a measured one from the Crystallography Open Database"}, "values": {"energy_to_exchange_two_nearby_atoms_eV": 4.53}, "ground_state": {"method": "r²SCAN", "program": "dft", "energy_above_hull_meV_per_atom": 0, "magnetic_order": "none"}, "notes_on_the_results": {"notes": ["The cheapest pair is La1–W2 (3.58 Å), whose exchange takes 4.53 eV.", "The mean distance to the atoms that were nearest to each site goes from 2.59 to 2.34 Å with W on La1's site (8 O, which end at 1.76 to 3.41 Å) and from 1.86 to 2.38 Å with La on W2's site (5 O, which end at 2.18 to 2.65 Å). The distances that shorten by 0.4 Å or more, to under 3.6 Å, are 1 O–W from 2.63 to 1.76 Å, 2 O–W from 2.54 to 1.83 Å, 1 O–W from 2.56 to 1.94 Å, 1 O–W from 2.64 to 2.11 Å, 1 La–O from 3.48 to 2.76 Å, 1 La–O from 3.54 to 2.91 Å and 14 more, which may include new bonds. Besides, 1 W and 3 O move by 0.6 to 1.4 Å.", "The crystal's gap in r²SCAN is 3.47 eV, and the swap leaves no level deep in it, and no free electrons or holes. Its filled levels lie up to about 0.2 eV above the valence band.", "A learned potential (PET-OMat) finds the crystal itself ready to distort, which may be its own error, so DFT started from the undistorted crystal. Other minima weren't looked for, and one may be lower. Also relaxed: La2–W2 (3.49 Å), 0.34 eV higher; La2–W1 (3.47 Å), 0.73 eV higher; La1–W1 (3.46 Å), 1.04 eV higher; La2–W2 (3.84 Å), 1.45 eV higher; La1–W2 (3.77 Å), 1.62 eV higher; La2–W1 (3.54 Å), 2.26 eV higher; La1–W1 (3.96 Å), 3.29 eV higher."]}, "run_times": {"this_property": ["The learned potential PET-OMat, relaxations of a supercell with an antisite pair (104 atoms, 8 defect positions): 2.2 min on 16 vCPUs (AMD EPYC).", "r²SCAN relaxation in a fixed cell, 9 runs (104 atoms, 8 k-points): from 71 s (7 steps) to 4.3 min (22 steps) on 16 vCPUs (AMD EPYC), summing to 28 min.", "r²SCAN single point, 18 runs: from 12 s (26 atoms, 48 k-points) to 2.0 min (104 atoms, 8 k-points, spin-polarised) on 16 vCPUs (AMD EPYC), summing to 23 min.", "r²SCAN single point (26 atoms, 32 k-points): 17 s on 4 vCPUs (AMD EPYC).", "Together these used 14 vCPU-hours.", "Its runs, timed or not, include those on the perfect crystal."]}}